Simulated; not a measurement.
{"formula": "NaFe3(PO4)3", "space_group": "C2/c", "property": "magnetic ground state among collinear orders", "method": {"name": "r²SCAN+U (U = 2.5 eV on Fe)", "program": "dft", "known_error": "On oxides and halides with a U in our tests, it told rightly whether a magnet has a net moment or is an antiferromagnet in 158 of 184, missed measured ordered moments by 0.3 μB on average, and gave an order to 10 of 11 that really have none. Its competing phases and elements may have used one too. Put on one zero, their energies agreed within 0.13 meV per atom in nine of ten, but about one magnetic run in fifty ended in another state."}, "notes": ["The moments are spins alone, and a site's is that within a sphere whose radius is about 0.4 of its atom's shortest bond.", "A label such as Fe1 counts that element's sites, in the structure's order.", "In our tests on oxides, the gap in r²SCAN with a U missed measured ones by 0.5 eV on average, and was about as often too wide as too narrow."], "caution": "Some of these results are doubtful; see the notes after them.", "values": {"magnetic_order": "antiferromagnetic", "kind_of_order_is_decided_in_this_method": true, "net_moment_μB_per_formula_unit": 0.0, "site_moments_μB": {"Fe1": [3.99, -3.99], "Fe2": [3.7, -3.7], "O2": [0.06, -0.06], "O3": [0.09, -0.09], "O4": [0.04, -0.04], "O6": [0.08, -0.08]}, "list_of_orders": [{"order": "the ground state's order (spins opposed in none of the Fe2–Fe2 pairs at 2.95 Å, all of the Fe1–Fe2 pairs at 3.31 Å, none at 4.14 Å and all of the Fe2–Fe2 pairs at 5.33 Å)", "energy_meV_per_magnetic_atom": -12.9}, {"order": "spins opposed in none of the Fe2–Fe2 pairs at 2.95 Å, half of the Fe1–Fe2 pairs at 3.31 Å, half at 4.14 Å and all of the Fe2–Fe2 pairs at 5.33 Å", "energy_meV_per_magnetic_atom": -10.3}, {"order": "spins opposed in none of the Fe2–Fe2 pairs at 2.95 Å, none of the Fe1–Fe2 pairs at 3.31 Å, all at 4.14 Å and all of the Fe2–Fe2 pairs at 5.33 Å", "energy_meV_per_magnetic_atom": -10.1}, {"order": "parallel spins", "energy_meV_per_magnetic_atom": 0}, {"order": "spins opposed in all of the Fe2–Fe2 pairs at 2.95 Å, half of the Fe1–Fe2 pairs at 3.31 Å, half at 4.14 Å and all of the Fe2–Fe2 pairs at 5.33 Å", "energy_meV_per_magnetic_atom": 84}]}, "structure": {"cell": {"a": 11.592, "b": 12.354, "c": 6.477, "beta": 113.94}, "sites": [["Na", "4e", 0, 0.0008, 0.25], ["Fe", "4e", 0, 0.7152, 0.25], ["Fe", "8f", 0.2156, 0.1621, 0.6182], ["P", "4e", 0, 0.3125, 0.25], ["P", "8f", 0.2258, 0.1115, 0.1103], ["O", "8f", 0.0379, 0.2385, 0.4675], ["O", "8f", 0.1109, 0.3813, 0.2667], ["O", "8f", 0.1355, 0.3902, 0.851], ["O", "8f", 0.165, 0.0002, 0.1008], ["O", "8f", 0.1464, 0.1662, 0.8766], ["O", "8f", 0.2112, 0.1788, 0.2989]], "relaxed_in": "r²SCAN+U (U = 2.5 eV on Fe)", "starting_structure": "a measured one from the Crystallography Open Database"}, "ground_state": {"method": "r²SCAN+U", "program": "dft", "energy_above_hull_meV_per_atom": 36}, "notes_on_the_results": {"notes": ["By their coarse meshes of k-points, the list's energies can be several meV off.", "An atom of Fe has a shortest bond of 1.94 Å, against 2.12 in the starting structure.", "Spins are parallel out to 2.95 Å, and opposed in all of the Fe1–Fe2 pairs at 3.32 Å and in none at 4.14 Å.", "This is the lowest state found from 22 collinear starts. The list's distances and energies, per Fe, are from rougher runs with fewer k-points, on the structure relaxed from parallel spins. With the two compared states relaxed and with the full k-points, this state lies 13.2 meV per Fe below parallel spins. The list leaves out further states, from −8.3 up. In the list, the state at +84 is a metal."]}}